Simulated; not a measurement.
{"formula": "SrMg2RhZn", "space_group": "P4/mmm", "property": "Bader charges", "method": {"name": "r²SCAN, with Bader's analysis of the density", "program": "our DFT code", "known_error": "In our tests on over 100 crystals, our DFT code's and VASP's mean charges of an element differed by 0.01 e in the median, and by about 0.3 e at most, in perchlorates, where our DFT code's match a calculation with all the electrons."}, "notes": ["A Bader charge is not an oxidation state: in a salt it's usually smaller, and in an alloy it also counts how the atoms share the space.", "Our own script averages the atoms' charges, and gives any maximum of the density on a bond between two like atoms of a non-metal or metalloid to those atoms.", "Electrons between the atoms, as in an electride, count as an atom's unless the density has a maximum there."], "structure": {"cell": {"a": 4.95, "c": 4.936}, "sites": [["Sr", "1a", 0, 0, 0], ["Mg", "2e", 0, 0.5, 0.5], ["Rh", "1d", 0.5, 0.5, 0.5], ["Zn", "1c", 0.5, 0.5, 0]], "relaxed_in": "r²SCAN", "starting_structure": "a calculated one from the Alexandria database"}, "values": {"mean_charges_e": {"Sr": 1.32, "Mg": 1.2, "Rh": -3.43, "Zn": -0.3}, "mean_basin_volumes_Å3": {"Sr": 22.8, "Mg": 11.5, "Rh": 49.6, "Zn": 25.6}}, "ground_state": {"method": "r²SCAN", "program": "our DFT code", "energy_above_hull_meV_per_atom": 74, "magnetic_order": "none"}, "run_times": {"this_property": ["Our DFT code, r²SCAN single point with Bader charges (5 atoms, 686 k-points): 21 s on 4 vCPUs (Intel Xeon)."]}}